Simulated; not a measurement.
{"material": "amorphous SiO₂/largely crystalline HfO₂ with an oxide layer of 50% Dy and 50% Zr, at 3.6×10¹⁴ cations/cm²", "family": "thinner and thicker dipole layers between amorphous silica and largely crystalline hafnia", "design": {"dopant": "Dy", "codopant": "Zr", "share": 50, "cations": 4}, "added_cations_1e14_per_cm2": {"Dy": 1.81, "Zr": 1.81}, "method": "Learned potentials made this structure. NEP89 quenched the two films, and PET-MAD relaxed them, and then, with every mass set to 25 u, melted the middle of the stack at 5000 K, held it at 3200 K for 4.5 ps, cooled it to 1400 K in 9 ps and then to 100 K, and relaxed it. r²SCAN in our DFT code at 500 eV (PAW, Γ point, dipole correction) then relaxed it for up to 12 steps, towards 0.12 eV/Å. Atoms tagged 0 stayed where the potentials put them, and those tagged 2 moved as one body. The undoped stacks' and crystalline oxides' values were calculated beforehand in our DFT code, with the same PAW files. A threshold shift is the vacuum step of a blank, which is the same stack with a layer of HfO₂, less this stack's. The learned potential is poor for open 4f shells, so it melted Y in place of Dy, and only the DFT relaxation tells the two apart. There Dy is trivalent, with its 4f electrons held in the core, so their levels are left out of the gap. The blank's layer has as many cations as this one. What HSE06 adds to the blank is taken from a blank with eight. No cell was tested for whether bonds still join the silica to the hafnia.", "check_against_measurements": "At this dose the method failed its check. With La, Al and Y, mean shifts from the blank were 0.165 V off, where predicting no shift gives 0.166, though the three came out in the measured order. From the stack with no layer, which wasn't the check's zero, they were 0.05 V off. The measured values were interpolated or scaled from other doses, and the other elements and quantities are unchecked at this one. Measured with Dy alone, in other stacks: about −0.25 V from a 1 nm cap, of which an unknown share reached the interface (Van Elshocht et al., Journal of Vacuum Science and Technology B 27, 209, 2009). No measured shift was compared for Zr.", "limits": "There is no silicon channel, gate metal or fixed charge, and the layer was put at the interface by hand. The potentials have no explicit long-range electrostatics. PET-MAD's energies favour large dipoles more than r²SCAN's do, so it probably exaggerates differences between layers. The slab's free faces can set its gap. The melt's height is fixed by an assumed volume for each oxide, which the added thickness mostly repeats.", "note": "This is one small glass. Its step scatters from glass to glass by 0.6 to 1.2 V, depending on the layer, so only the mean of many is a prediction. A state's shares are as our DFT code divides it among the atoms, and another division would give other shares.", "caution": "Some of these results are doubtful; see the notes after them.", "zero_of_the_shifts": "The blank only adds HfO₂ to HfO₂, which should shift nothing, yet its vacuum step lies 0.21 ± 0.05 V from that of the stack with no layer, for an unknown cause. So the zero of these shifts is unsure by about that much, and those from the blank were mostly more negative than the measured ones. This layer's mean shift is negative from the blank and positive from the stack with no layer, so the calculation doesn't show which way it moves a threshold.", "threshold_shift_of_all_cells_V": {"mean": -0.064, "standard_error": 0.065, "cells": 128, "mean_from_the_stack_with_no_layer": 0.15}, "r2SCAN": {"vacuum_step_hafnia_less_silica_eV": -1.474, "slab_gap_eV": 4.534, "highest_filled_state_shares": {"O": 0.95, "Si": 0.0, "Hf": 0.05, "Zr": 0.0, "Dy": 0.0}, "lowest_empty_state_shares": {"O": 0.4, "Si": 0.0, "Hf": 0.59, "Zr": 0.01, "Dy": 0.0}, "threshold_shift_V": -0.411, "largest_force_left_eV_per_angstrom": 0.099, "dopants": {"Dy": {"effective_coordination_number": 5.79, "oxygen_bond_angstrom": 2.293, "share_of_its_oxygens_on_Si": 0.55, "share_of_its_oxygens_on_Hf": 0.64}, "Zr": {"effective_coordination_number": 4.61, "oxygen_bond_angstrom": 2.039, "share_of_its_oxygens_on_Si": 0.4, "share_of_its_oxygens_on_Hf": 0.7}}, "Si_O_Si_bridges": 41, "oxygens_on_one_Si": 14, "O_O_bonds": 0}, "structure_from_the_learned_potentials": {"cell_angstrom": [10.5, 10.5, 29.0], "elements": "O O Si O Si Si Si O O O O Si O O O O O O O Si O Si O Si O Si Si O O Si O Si O O O O O Si O O Si O Si Si O O Si O O O O Si Si O O O Si O Si O O O O O O O O Si O Si Si O Hf O O Hf O Hf O O Hf O Hf O O O O O Hf Hf O O Hf O O O O Hf O O Hf O O O O O O O Hf Hf O O O O Hf O Hf O Hf Hf O O Hf Hf Hf O O Hf O O Hf O Hf O O O O Hf O Hf O O O O Zr O O Dy O O O O Dy Zr O", "tags": "01110001101101101001010101101101101111000100010111111011000110001001110122111111122221211221121121211211112212212122222112221121222221112211212111111111111", "positions_angstrom": [[1.367, 3.552, 9.465], [10.151, 4.052, 11.513], [6.854, 4.935, 10.03], [4.355, 5.249, 12.82], [2.68, 0.043, 7.67], [1.785, 3.06, 7.969], [7.221, 2.867, 6.354], [6.478, 1.497, 14.22], [8.911, 8.24, 10.96], [1.906, 1.447, 7.902], [4.394, 2.598, 12.941], [4.137, 8.98, 12.635], [5.672, 4.278, 9.057], [0.318, 1.084, 13.658], [5.203, 7.806, 12.925], [3.459, 10.0, 9.016], [10.28, 4.404, 18.12], [0.466, 3.497, 7.044], [2.461, 7.602, 8.996], [1.072, 5.189, 18.815], [6.526, 1.433, 5.953], [1.211, 8.644, 13.243], [8.234, 2.994, 7.706], [8.079, 9.69, 10.854], [9.153, 5.465, 6.976], [5.585, 6.254, 12.622], [10.214, 0.965, 12.091], [6.089, 9.77, 7.187], [9.273, 0.266, 10.858], [4.872, 1.329, 13.829], [8.081, 5.749, 9.294], [10.469, 8.611, 11.125], [2.744, 3.977, 14.47], [5.876, 3.805, 6.567], [10.004, 2.902, 15.453], [0.856, 7.555, 12.028], [6.196, 5.976, 11.134], [1.062, 3.336, 11.034], [10.291, 7.312, 8.289], [7.688, 7.738, 7.764], [4.943, 3.433, 7.878], [7.307, 9.761, 12.27], [8.811, 6.591, 8.097], [9.366, 3.856, 6.824], [3.839, 0.305, 6.522], [3.699, 8.629, 11.127], [5.399, 0.698, 6.919], [2.329, 3.898, 11.852], [8.149, 4.039, 13.482], [6.682, 6.103, 13.835], [2.775, 8.814, 13.507], [8.137, 5.492, 14.208], [8.711, 3.47, 12.025], [5.242, 8.067, 8.977], [7.565, 3.767, 10.919], [0.859, 1.749, 11.252], [3.756, 8.474, 9.548], [8.5, 3.417, 5.434], [6.584, 8.789, 8.354], [4.691, 10.47, 12.907], [0.483, 8.603, 14.65], [1.533, 9.385, 7.374], [3.312, 3.668, 7.667], [7.314, 9.8, 9.403], [6.656, 1.315, 17.286], [0.505, 9.265, 9.766], [5.182, 1.82, 8.109], [10.322, 1.325, 15.149], [8.9, 1.945, 12.454], [3.434, 3.92, 13.04], [1.046, 8.33, 8.552], [0.395, 9.782, 12.264], [8.322, 9.629, 22.031], [4.824, 0.564, 23.558], [3.228, 10.362, 18.076], [1.103, 0.132, 17.919], [0.957, 6.655, 19.395], [3.236, 3.024, 19.314], [8.311, 6.836, 19.726], [4.947, 9.248, 19.944], [9.96, 2.704, 19.439], [10.069, 5.497, 21.75], [1.317, 4.378, 22.035], [3.072, 0.241, 21.747], [3.07, 5.488, 21.74], [1.878, 8.449, 17.461], [10.072, 0.246, 21.739], [9.45, 6.307, 13.856], [10.034, 7.139, 15.571], [6.571, 6.964, 23.132], [1.319, 0.563, 23.56], [9.866, 9.515, 17.882], [6.32, 7.816, 16.175], [1.317, 3.005, 23.51], [1.337, 4.1, 19.992], [8.11, 1.581, 19.693], [4.816, 3.006, 23.513], [8.223, 5.463, 18.145], [3.069, 2.962, 21.553], [6.747, 9.13, 17.76], [6.511, 2.862, 19.387], [8.318, 5.816, 23.566], [2.409, 4.897, 17.922], [1.102, 0.965, 16.092], [1.377, 1.754, 19.18], [1.183, 9.42, 19.852], [10.07, 8.22, 21.553], [6.57, 8.218, 21.549], [6.58, 8.005, 19.431], [10.071, 6.967, 23.138], [4.82, 5.815, 23.555], [7.125, 3.772, 17.681], [10.072, 2.97, 21.552], [8.345, 4.154, 19.871], [3.071, 6.961, 23.128], [3.07, 8.214, 21.544], [10.072, 1.713, 23.133], [6.572, 0.245, 21.742], [6.571, 1.711, 23.137], [4.564, 1.017, 17.156], [8.212, 9.374, 19.857], [8.322, 0.563, 23.559], [1.32, 9.628, 22.031], [3.071, 1.711, 23.138], [9.961, 8.051, 19.32], [4.488, 7.11, 15.794], [8.32, 8.258, 23.505], [3.103, 8.68, 19.345], [4.82, 8.256, 23.502], [8.322, 3.005, 23.507], [4.82, 4.373, 22.034], [6.571, 5.493, 21.743], [8.321, 4.38, 22.037], [9.731, 1.498, 17.855], [8.077, 8.255, 15.211], [6.562, 6.601, 17.881], [1.323, 8.257, 23.504], [4.822, 9.627, 22.031], [4.852, 4.153, 19.882], [8.17, 0.183, 18.205], [1.323, 5.816, 23.561], [3.934, 7.118, 18.583], [6.566, 2.966, 21.556], [8.169, 5.25, 15.829], [2.876, 6.853, 16.851], [3.336, 2.603, 17.336], [9.496, 6.971, 17.523], [1.58, 3.636, 16.1], [4.107, 1.225, 15.234], [4.834, 1.717, 19.199], [5.838, 9.576, 15.339], [8.822, 0.629, 15.383], [7.765, 2.775, 15.736], [7.393, 10.039, 14.263], [1.169, 5.996, 15.912]]}, "structure_after_r2SCAN": {"cell_angstrom": [10.5, 10.5, 29.0], "elements": "O O Si O Si Si Si O O O O Si O O O O O O O Si O Si O Si O Si Si O O Si O Si O O O O O Si O O Si O Si Si O O Si O O O O Si Si O O O Si O Si O O O O O O O O Si O Si Si O Hf O O Hf O Hf O O Hf O Hf O O O O O Hf Hf O O Hf O O O O Hf O O Hf O O O O O O O Hf Hf O O O O Hf O Hf O Hf Hf O O Hf Hf Hf O O Hf O O Hf O Hf O O O O Hf O Hf O O O O Zr O O Dy O O O O Dy Zr O", "tags": "01110001101101101001010101101101101111000100010111111011000110001001110122111111122221211221121121211211112212212122222112221121222221112211212111111111111", "positions_angstrom": [[1.367, 3.552, 9.465], [10.09, 4.061, 11.452], [6.86, 4.907, 10.024], [4.253, 5.196, 12.832], [2.68, 0.043, 7.67], [1.785, 3.06, 7.969], [7.221, 2.867, 6.354], [6.199, 1.389, 14.337], [8.88, 8.227, 10.937], [1.906, 1.447, 7.902], [4.177, 2.553, 13.033], [4.042, 8.92, 12.638], [5.672, 4.278, 9.057], [0.268, 1.06, 13.658], [5.126, 7.746, 12.915], [3.459, 10.0, 9.016], [9.673, 4.204, 18.062], [0.466, 3.497, 7.044], [2.461, 7.602, 8.996], [0.464, 4.952, 18.774], [6.526, 1.433, 5.953], [1.118, 8.595, 13.25], [8.234, 2.994, 7.706], [8.038, 9.668, 10.852], [9.153, 5.465, 6.976], [5.504, 6.175, 12.664], [10.173, 0.961, 12.089], [6.089, 9.77, 7.187], [9.231, 0.236, 10.889], [4.62, 1.249, 13.882], [8.081, 5.749, 9.294], [10.434, 8.605, 11.112], [2.597, 4.029, 14.56], [5.876, 3.805, 6.567], [9.676, 2.77, 15.342], [0.766, 7.516, 12.031], [6.224, 5.87, 11.229], [1.001, 3.334, 11.023], [10.291, 7.312, 8.289], [7.688, 7.738, 7.764], [4.943, 3.433, 7.878], [7.175, 9.697, 12.201], [8.811, 6.591, 8.097], [9.366, 3.856, 6.824], [3.839, 0.305, 6.522], [3.645, 8.591, 11.121], [5.399, 0.698, 6.919], [2.2, 3.918, 11.92], [7.941, 4.103, 13.257], [6.465, 6.06, 14.016], [2.684, 8.757, 13.505], [7.89, 5.288, 14.327], [8.648, 3.46, 11.941], [5.242, 8.067, 8.977], [7.566, 3.651, 10.756], [0.817, 1.744, 11.244], [3.756, 8.474, 9.548], [8.5, 3.417, 5.434], [6.584, 8.789, 8.354], [4.579, 10.426, 12.882], [0.356, 8.536, 14.634], [1.533, 9.385, 7.374], [3.312, 3.668, 7.667], [7.314, 9.8, 9.403], [5.997, 1.071, 17.406], [0.505, 9.265, 9.766], [5.182, 1.82, 8.109], [10.004, 1.204, 15.045], [8.877, 1.964, 12.434], [3.283, 3.918, 13.121], [1.046, 8.33, 8.552], [0.364, 9.76, 12.263], [7.657, 9.326, 21.968], [4.159, 0.262, 23.495], [2.636, 10.024, 18.03], [0.604, -0.16, 17.902], [0.354, 6.401, 19.411], [2.603, 2.824, 19.279], [7.631, 6.56, 19.638], [4.292, 8.988, 19.891], [9.267, 2.46, 19.345], [9.404, 5.194, 21.686], [0.652, 4.075, 21.972], [2.407, -0.062, 21.683], [2.405, 5.186, 21.677], [1.338, 8.039, 17.4], [9.407, -0.057, 21.675], [9.179, 6.202, 14.175], [9.807, 7.227, 15.705], [5.906, 6.662, 23.068], [0.654, 0.26, 23.496], [9.293, 9.369, 17.871], [5.917, 7.624, 15.987], [0.652, 2.702, 23.446], [0.687, 3.812, 19.923], [7.502, 1.27, 19.739], [4.151, 2.704, 23.45], [7.631, 5.201, 18.065], [2.404, 2.66, 21.49], [6.127, 8.875, 17.705], [5.876, 2.551, 19.332], [7.653, 5.514, 23.502], [1.856, 4.656, 17.952], [0.595, 0.772, 16.165], [0.598, 1.448, 19.09], [0.578, 9.111, 19.787], [9.405, 7.917, 21.489], [5.905, 7.915, 21.485], [5.852, 7.678, 19.299], [9.406, 6.664, 23.074], [4.156, 5.512, 23.491], [6.434, 3.555, 17.688], [9.407, 2.667, 21.488], [7.706, 3.873, 19.808], [2.406, 6.659, 23.065], [2.406, 7.911, 21.481], [9.407, 1.41, 23.07], [5.907, -0.057, 21.678], [5.906, 1.408, 23.073], [3.951, 0.774, 17.165], [7.569, 9.069, 19.809], [7.657, 0.26, 23.496], [0.656, 9.325, 21.967], [2.406, 1.409, 23.074], [9.301, 7.793, 19.293], [4.034, 6.997, 15.705], [7.655, 7.956, 23.441], [2.489, 8.322, 19.325], [4.155, 7.954, 23.439], [7.658, 2.702, 23.444], [4.155, 4.071, 21.971], [5.906, 5.19, 21.68], [7.656, 4.077, 21.973], [8.737, 1.513, 17.624], [7.798, 8.215, 15.254], [6.041, 6.368, 17.661], [0.658, 7.954, 23.44], [4.157, 9.325, 21.967], [4.213, 3.89, 19.818], [7.513, -0.09, 18.226], [0.658, 5.513, 23.497], [3.543, 6.857, 18.572], [5.901, 2.664, 21.492], [7.716, 4.758, 15.85], [2.51, 6.537, 16.797], [2.697, 2.334, 17.312], [8.961, 6.766, 17.497], [1.176, 3.518, 15.985], [3.738, 1.054, 15.207], [4.143, 1.457, 19.19], [5.481, 9.386, 15.212], [8.558, 0.45, 15.132], [7.444, 2.482, 15.953], [7.081, 9.898, 14.189], [0.763, 5.798, 15.926]]}, "notes_on_the_results": {"known_limit": "Where our DFT code holds a lanthanide's 4f shell in the core, it uses pslibrary's PAW files with an added f projector. That projector was set by agreement with VASP, so a repeat in VASP isn't wholly independent. "}, "run_times": ["melt and quench of 2 cells with the learned potential PET-MAD, 64 runs (155 atoms): 1,913 to 5,503 s each on 4 vCPUs (AMD EPYC, Intel Xeon).", "r²SCAN relaxation in our DFT code, 128 runs (155 atoms): 96 to 713 s each on 16 vCPUs (AMD EPYC, Intel Xeon).", "HSE06 single point in our DFT code, 4 runs (155 atoms): 552 to 812 s each on 16 vCPUs (AMD EPYC)."]}